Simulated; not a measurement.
{"formula": "Gd2CuO4", "space_group": "I4/mmm", "property": "relaxed structure and ground state", "method": {"name": "revPBE+D3", "program": "dft", "in_general": "The crystal is relaxed with density functional theory in a plane-wave PAW code, using revPBE+D3, with spin. That is revPBE, a GGA functional, with the D3(BJ) correction for dispersion forces. DFT starts from a learned potential's guess (PET-MAD or PET-OMat) where that lies near the starting structure, and from the starting structure too where the guess goes far. A few collinear magnetic orders are tried wherever a moment survives, and the relaxation keeps the starting symmetry unless such an order lowers it. All this is at 0 K, for perfectly ordered crystals, without zero-point energy, spin–orbit coupling or a Hubbard U.", "caveats": ["The ground state's runs didn't search the filling of the open d or f shell, so a state of lower energy, perhaps with a gap, may have been missed."]}, "caution": "Some of these results are doubtful; see the notes after them.", "values": {"volume_Å3_per_atom": 12.71, "density_g_per_cm3": 8.25, "formation_energy_eV_per_atom": -2.599, "band_gap_eV": 0.0, "magnetic_order": "antiferromagnetic", "net_spin_moment_μB_per_formula_unit": 0.0, "largest_atomic_spin_moment_μB": 6.78}, "structure": {"cell": {"a": 3.885, "c": 11.793}, "sites": [["Gd", "4e", 0, 0, 0.3498], ["Cu", "2a", 0, 0, 0], ["O", "4c", 0, 0.5, 0], ["O", "4d", 0, 0.5, 0.25]], "relaxed_in": "revPBE+D3", "starting_structure": "a calculated one from the Materials Project", "before_relaxation": {"space_group": "I4/mmm", "cell": {"a": 3.881, "c": 11.863}, "sites": [["Gd", "4e", 0, 0, 0.3501], ["Cu", "2a", 0, 0, 0], ["O", "4c", 0, 0.5, 0], ["O", "4d", 0, 0.5, 0.25]]}}, "notes_on_the_results": {"notes": ["Relaxed Gd₂CuO₄: space group I4/mmm, 7 atoms in the primitive cell, 12.71 Å³ per atom, 8.25 g/cm³", "Neighbours: Gd has 8 O (4 at 2.27 and 4 at 2.63 Å) [GdO₈ cube]. Cu has 4 O at 1.94 Å [CuO₄ square]. O1 has 2 Cu at 1.94 Å (180° apart) and 4 Gd at 2.63 Å. O2 has 4 Gd at 2.27 Å. The shortest Gd–Cu distance is 3.27 Å, Gd–Gd 3.54 Å and Cu–Cu 3.89 Å.", "Formation energy: −2.599 eV per atom, from hcp Gd (space group P6_3/mmc, antiferromagnetic in revPBE+D3, unlike the real metal), fcc Cu (space group Fm-3m) and O₂ molecules.", "Magnetism: antiferromagnetic, with no net moment. Spins are opposed in all of the Gd–Gd pairs at 3.54 Å and in all at 3.62 Å. The spins form alternating (001) layers, 2.4 to 3.5 Å apart. The pairs that O bridges at over 140° are Gd–O–Gd at 5.26 Å (180°), all opposed. The moments within atomic spheres, whose radii are about 0.4 of each atom's shortest bond and so grow with it, are Gd ±6.78 μB.", "This is the lowest state found from nine collinear starts. On the structure relaxed from parallel spins, rougher runs with fewer k-points give the states these energies in meV per Gd, by the share of Gd–Gd pairs that are opposed: none at 3.54 Å, half at 3.62 Å and all at 5.26 Å, −7.9; this order (all at 3.54 Å, all at 3.62 Å and all at 5.26 Å), −7.6; none at 3.54 Å, all at 3.62 Å and none at 5.26 Å, −6.6; all at 3.54 Å, half at 3.62 Å and half at 5.26 Å, −5.5; parallel, 0. With the full k-points, and relaxed only where that promised a gain, this state lies 8.0 meV per Gd below parallel spins. This order promised next to none, so its structure is the one to which the parallel start relaxed. The order that is lowest in the list has no final run to set against this one, so the pattern of the opposed spins is in doubt.", "Band gap (revPBE+D3): none, so it is a metal. The density of states at the Fermi level, averaged over about 0.1 eV, is 0.10 per eV per atom."], "on_the_method": {"caveats": ["This order promised next to none, so its structure is the one to which the parallel start relaxed. The order that is lowest in the list has no final run to set against this one, so the pattern of the opposed spins is in doubt."]}}, "run_times": {"this_calculation": ["revPBE+D3 single point, 14 runs (spin-polarised): from 6 s (7 atoms, 100 k-points) to 42 s (7 atoms, 972 k-points) on 4 vCPUs, summing to 5.4 min.", "revPBE+D3 relaxation (7 atoms, 400 k-points, spin-polarised, 5 steps): 55 s on 4 vCPUs (Intel Xeon).", "revPBE+D3 single point with band energies (7 atoms, 972 k-points, bands at 210 k-points, spin-polarised): 1.7 min on 4 vCPUs (Intel Xeon).", "s-dftd3, D3 dispersion energies at several volumes (7 atoms): 1 s on 4 vCPUs (AMD EPYC).", "Together these used 32 vCPU-minutes."]}}